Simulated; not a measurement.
{"material": "amorphous SiO₂/largely crystalline HfO₂ with an oxide layer of 75% Ti and 25% Bi", "family": "dipole layers between amorphous silica and largely crystalline hafnia", "design": {"dopant": "Ti", "codopant": "Bi", "share": 25}, "added_cations_1e14_per_cm2": {"Bi": 1.81, "Ti": 5.44}, "method": "Learned potentials made this structure. NEP89 quenched the two films, and PET-MAD relaxed them, and then, with every mass set to 25 u, melted the middle of the stack at 5000 K, held it at 3200 K for 4.5 ps, cooled it to 1400 K in 9 ps and then to 100 K, and relaxed it. r²SCAN at 500 eV (PAW, Γ point, dipole correction) then relaxed it for up to 12 steps, towards 0.12 eV/Å. Atoms tagged 0 stayed where the potentials put them, and those tagged 2 moved as one body. The undoped stacks' and crystalline oxides' values were calculated beforehand in the DFT code, with the same PAW files. A threshold shift is the vacuum step of a blank, which is the same stack with a layer of HfO₂, less this stack's.", "check_against_measurements": "This method missed its check: for six elements, differences between mean shifts were 0.32 V off, where 0.25 was allowed and predicting no change gives 0.44. That supports a large change's direction, and not its size. The other quantities are unchecked. No measured shift was compared for Bi. Measured with Ti alone, in other stacks: about +0.25 V for 1 nm of its oxide (Maeng et al., Applied Physics Letters 96, 082905, 2010).", "limits": "There is no silicon channel, gate metal or fixed charge, and the layer was put at the interface by hand. The potentials have no explicit long-range electrostatics. PET-MAD's energies favour large dipoles more than r²SCAN's do, so it probably exaggerates differences between layers. The slab's free faces can set its gap. The melt's height is fixed by an assumed volume for each oxide, which the added thickness mostly repeats.", "note": "This is one small glass. Its step scatters from glass to glass by 0.6 to 1.2 V, depending on the layer, so only the mean of many is a prediction. A state's shares are as the DFT code divides it among the atoms, and another division would give other shares.", "zero_of_the_shifts": "The blank only adds HfO₂ to HfO₂, which should shift nothing, yet its vacuum step lies 0.26 ± 0.05 V from that of the stack with no layer, for an unknown cause. So the zero of these shifts is unsure by about that much, and those from the blank were mostly more negative than the measured ones.", "threshold_shift_of_all_cells_V": {"mean": -0.28, "standard_error": 0.057, "cells": 126, "mean_from_the_stack_with_no_layer": -0.018}, "r2SCAN": {"vacuum_step_hafnia_less_silica_eV": -1.169, "slab_gap_eV": 3.515, "highest_filled_state_shares": {"Si": 0.0, "O": 0.95, "Hf": 0.05, "Ti": 0.0, "Bi": 0.0}, "lowest_empty_state_shares": {"Si": 0.01, "O": 0.2, "Hf": 0.02, "Ti": 0.77, "Bi": 0.0}, "threshold_shift_V": -0.432, "largest_force_left_eV_per_angstrom": 0.325, "dopants": {"Bi": {"effective_coordination_number": 3.54, "oxygen_bond_angstrom": 2.176, "share_of_its_oxygens_on_Si": 0.25, "share_of_its_oxygens_on_Hf": 0.75}, "Ti": {"effective_coordination_number": 4.46, "oxygen_bond_angstrom": 1.872, "share_of_its_oxygens_on_Si": 0.33, "share_of_its_oxygens_on_Hf": 0.46}}, "Si_O_Si_bridges": 41, "oxygens_on_one_Si": 14, "O_O_bonds": 0}, "structure_from_the_learned_potentials": {"cell_angstrom": [10.5, 10.5, 29.0], "elements": "Si Si Si Si O Si O O O O O O O O Si O Si O O O O Si Si O Si O Si Si O Si O Si O O Si O O Si Si O Si O O O Si O Si O O O O O O O O Si O O O Si O O O O O O Si O O O Si O O O O Hf Hf Hf O O Hf O Hf O Hf O O Hf O O Hf Hf O O Hf Hf O O Hf Hf O O O O Hf O O Hf O Hf O O Hf O O O O O O O Hf O O O O Hf Hf O O O O O Hf Hf O O O O O O O O Hf Hf Ti Ti Ti Ti O Ti O O O Bi Ti O O O O O O O O O O O Bi", "tags": "10110101010010101001100110010000001010010001110011011111001011010101111012222222211112211112212111111122111221212121221211121121221112221212222211111111111111111111111", "positions_angstrom": [[6.099, 9.14, 13.143], [0.029, 0.477, 6.221], [4.2, 1.249, 10.998], [1.37, 1.101, 9.882], [0.359, 4.674, 5.581], [9.354, 2.588, 11.046], [9.82, 3.483, 7.604], [9.209, 9.158, 12.067], [0.684, 6.24, 7.791], [8.642, 1.247, 11.637], [0.181, 1.954, 5.569], [3.672, 9.9, 7.873], [9.875, 6.229, 12.876], [10.15, 7.222, 5.592], [4.434, 3.848, 9.515], [7.643, 7.976, 5.67], [10.36, 6.086, 9.166], [6.54, 6.491, 7.468], [8.519, 3.264, 5.301], [4.707, 10.4, 10.229], [7.282, 8.387, 13.924], [5.299, 6.483, 8.48], [2.772, 0.63, 7.271], [2.966, 4.052, 10.144], [8.246, 10.22, 11.323], [7.267, 3.893, 7.523], [9.726, 9.904, 8.742], [1.825, 4.836, 10.97], [4.418, 3.445, 7.972], [9.18, 8.419, 6.097], [9.658, 9.838, 5.421], [4.358, 3.107, 6.402], [4.987, 6.878, 5.39], [2.139, 1.494, 8.499], [4.272, 3.271, 17.413], [1.559, 10.446, 6.429], [6.349, 2.411, 14.528], [0.732, 6.16, 6.161], [6.57, 6.749, 5.88], [5.126, 7.972, 9.144], [3.713, 6.039, 6.052], [9.44, 8.628, 7.716], [3.912, 6.239, 7.656], [4.949, 2.531, 10.298], [4.078, 9.215, 9.314], [2.428, 6.362, 11.029], [8.556, 4.02, 8.478], [9.779, 0.637, 7.665], [4.594, 1.46, 12.547], [1.482, 8.02, 16.412], [2.232, 6.563, 5.66], [0.267, 2.152, 10.356], [5.314, 5.258, 9.597], [1.307, 8.321, 12.308], [8.411, 3.179, 9.84], [8.122, 8.262, 15.299], [7.074, 5.351, 5.23], [8.817, 5.601, 8.801], [4.17, 4.715, 16.707], [9.993, 3.36, 5.992], [0.231, 7.448, 10.018], [2.569, 1.114, 10.968], [3.708, 4.437, 5.704], [0.575, 10.165, 9.637], [3.584, 1.677, 6.313], [9.549, 3.584, 12.262], [7.146, 3.866, 5.898], [0.485, 4.883, 10.052], [2.716, 8.676, 10.0], [8.434, 9.965, 9.719], [1.659, 7.782, 10.818], [5.812, 2.971, 5.668], [0.637, 2.796, 19.52], [0.73, 6.668, 23.717], [7.734, 6.667, 23.71], [4.233, 0.049, 22.24], [5.982, 2.713, 23.34], [7.733, 0.05, 22.241], [5.983, 4.184, 21.948], [9.485, 6.712, 21.755], [9.482, 2.713, 23.347], [4.56, 8.18, 20.037], [4.233, 9.124, 18.37], [5.94, 0.019, 18.24], [2.434, 6.33, 16.105], [5.984, 6.711, 21.754], [9.483, 4.184, 21.956], [5.675, 6.337, 16.587], [4.198, 2.082, 16.285], [4.256, 5.607, 20.16], [7.717, 9.33, 18.308], [7.733, 5.298, 22.237], [7.729, 3.861, 23.767], [0.735, 5.844, 20.128], [0.733, 5.3, 22.243], [7.57, 4.203, 18.422], [7.698, 2.689, 19.804], [9.405, 0.271, 18.015], [0.522, 3.983, 17.908], [2.33, 1.414, 19.608], [9.114, 3.864, 14.759], [2.927, 2.917, 18.33], [2.479, 1.464, 21.758], [2.482, 9.437, 21.956], [9.437, 1.56, 19.586], [0.695, 0.294, 20.036], [1.166, 5.335, 14.959], [0.731, 0.051, 22.243], [5.984, 1.461, 21.757], [9.379, 6.657, 19.647], [2.479, 6.715, 21.759], [7.772, 0.178, 20.053], [4.233, 5.299, 22.239], [6.89, 4.426, 16.473], [4.234, 6.666, 23.713], [6.386, 5.314, 13.89], [9.482, 9.435, 21.951], [4.234, 3.858, 23.766], [4.161, 0.551, 20.065], [5.984, 9.433, 21.95], [6.06, 1.416, 19.646], [2.157, 8.512, 19.072], [7.794, 5.397, 20.162], [0.732, 1.418, 23.718], [9.392, 5.245, 18.167], [0.814, 9.275, 17.716], [2.482, 2.712, 23.343], [0.958, 2.708, 16.384], [7.731, 9.109, 23.768], [0.73, 9.11, 23.768], [6.01, 8.129, 17.809], [4.197, 6.738, 15.047], [2.631, 6.594, 19.522], [2.481, 7.963, 23.344], [4.233, 9.108, 23.767], [0.733, 3.861, 23.77], [5.57, 2.994, 18.415], [7.733, 1.418, 23.717], [9.7, 8.242, 18.436], [4.232, 1.416, 23.712], [2.483, 4.185, 21.954], [9.482, 1.464, 21.761], [5.983, 7.961, 23.34], [9.482, 7.962, 23.341], [10.148, 8.003, 13.053], [10.483, 4.66, 13.541], [2.304, 1.354, 16.196], [7.274, 3.978, 14.734], [7.585, 7.887, 19.796], [5.937, 6.924, 19.797], [3.806, 7.203, 17.625], [6.134, 5.687, 18.433], [6.763, 9.968, 11.911], [4.606, 6.092, 13.061], [4.804, 1.323, 14.322], [8.002, 9.55, 16.284], [9.681, 8.243, 14.8], [7.526, 6.971, 16.04], [2.865, 1.014, 14.594], [5.409, 10.124, 14.267], [0.75, 0.166, 16.155], [1.556, 4.336, 12.464], [2.649, 0.196, 17.85], [9.148, 2.795, 17.755], [1.81, 5.518, 17.882], [5.088, 8.033, 12.543], [9.482, 1.38, 16.051]]}, "structure_after_r2SCAN": {"cell_angstrom": [10.5, 10.5, 29.0], "elements": "Si Si Si Si O Si O O O O O O O O Si O Si O O O O Si Si O Si O Si Si O Si O Si O O Si O O Si Si O Si O O O Si O Si O O O O O O O O Si O O O Si O O O O O O Si O O O Si O O O O Hf Hf Hf O O Hf O Hf O Hf O O Hf O O Hf Hf O O Hf Hf O O Hf Hf O O O O Hf O O Hf O Hf O O Hf O O O O O O O Hf O O O O Hf Hf O O O O O Hf Hf O O O O O O O O Hf Hf Ti Ti Ti Ti O Ti O O O Bi Ti O O O O O O O O O O O Bi", "tags": "10110101010010101001100110010000001010010001110011011111001011010101111012222222211112211112212111111122111221212121221211121121221112221212222211111111111111111111111", "positions_angstrom": [[6.206, 8.813, 12.949], [0.029, 0.477, 6.221], [4.214, 1.216, 10.986], [1.374, 1.084, 9.882], [0.359, 4.674, 5.581], [9.299, 2.529, 11.011], [9.82, 3.483, 7.604], [9.338, 9.26, 12.08], [0.684, 6.24, 7.791], [8.529, 1.23, 11.604], [0.181, 1.954, 5.569], [3.672, 9.9, 7.873], [9.981, 6.123, 12.873], [10.15, 7.222, 5.592], [4.43, 3.834, 9.508], [7.643, 7.976, 5.67], [10.366, 6.068, 9.163], [6.54, 6.491, 7.468], [8.519, 3.264, 5.301], [4.708, 10.375, 10.213], [7.465, 8.044, 13.62], [5.299, 6.483, 8.48], [2.772, 0.63, 7.271], [2.953, 4.021, 10.118], [8.269, 10.171, 11.295], [7.267, 3.893, 7.523], [9.726, 9.904, 8.742], [1.817, 4.787, 10.958], [4.418, 3.445, 7.972], [9.18, 8.419, 6.097], [9.658, 9.838, 5.421], [4.358, 3.107, 6.402], [4.987, 6.878, 5.39], [2.139, 1.494, 8.499], [4.405, 2.888, 17.11], [1.559, 10.446, 6.429], [6.551, 1.998, 14.482], [0.732, 6.16, 6.161], [6.57, 6.749, 5.88], [5.143, 7.972, 9.128], [3.713, 6.039, 6.052], [9.44, 8.628, 7.716], [3.912, 6.239, 7.656], [4.942, 2.522, 10.303], [4.081, 9.195, 9.299], [2.429, 6.302, 11.059], [8.556, 4.02, 8.478], [9.779, 0.637, 7.665], [4.692, 1.359, 12.513], [1.58, 7.602, 16.158], [2.232, 6.563, 5.66], [0.237, 2.098, 10.384], [5.307, 5.25, 9.603], [1.345, 8.275, 12.314], [8.386, 3.161, 9.821], [8.145, 8.004, 15.091], [7.074, 5.351, 5.23], [8.817, 5.601, 8.801], [4.254, 4.337, 16.423], [9.993, 3.36, 5.992], [0.244, 7.41, 10.049], [2.577, 1.109, 10.967], [3.708, 4.437, 5.704], [0.59, 10.146, 9.621], [3.584, 1.677, 6.313], [9.463, 3.528, 12.239], [7.146, 3.866, 5.898], [0.476, 4.851, 10.048], [2.73, 8.623, 9.988], [8.441, 9.942, 9.699], [1.691, 7.734, 10.824], [5.812, 2.971, 5.668], [0.717, 2.417, 18.754], [0.768, 6.341, 23.391], [7.771, 6.34, 23.384], [4.271, -0.278, 21.913], [6.02, 2.386, 23.014], [7.77, -0.277, 21.915], [6.02, 3.857, 21.621], [9.522, 6.385, 21.428], [9.519, 2.386, 23.02], [4.555, 7.82, 19.795], [4.231, 8.831, 18.189], [5.948, -0.335, 17.933], [2.563, 5.937, 15.95], [6.022, 6.384, 21.428], [9.521, 3.857, 21.63], [5.72, 6.014, 16.369], [4.169, 1.734, 15.963], [4.292, 5.256, 19.848], [7.726, 8.97, 18.095], [7.771, 4.971, 21.911], [7.766, 3.534, 23.441], [0.748, 5.551, 19.837], [0.771, 4.973, 21.916], [7.629, 3.833, 18.094], [7.795, 2.325, 19.472], [9.437, -0.1, 17.72], [0.362, 3.743, 16.926], [2.359, 1.142, 19.271], [9.265, 3.66, 14.786], [3.338, 2.54, 18.277], [2.517, 1.137, 21.431], [2.519, 9.11, 21.63], [9.578, 1.293, 19.204], [0.709, -0.003, 19.741], [1.033, 4.838, 15.146], [0.768, -0.276, 21.917], [6.022, 1.134, 21.431], [9.419, 6.271, 19.306], [2.516, 6.388, 21.433], [7.772, -0.177, 19.723], [4.27, 4.972, 21.912], [6.93, 4.226, 16.132], [4.272, 6.338, 23.386], [6.572, 4.878, 13.486], [9.519, 9.108, 21.625], [4.271, 3.531, 23.439], [4.2, 0.12, 19.738], [6.021, 9.106, 21.624], [6.114, 1.074, 19.314], [2.172, 8.133, 18.782], [7.886, 4.999, 19.835], [0.77, 1.091, 23.392], [9.376, 4.939, 17.748], [0.842, 8.872, 17.432], [2.52, 2.385, 23.017], [1.113, 2.206, 15.84], [7.769, 8.782, 23.441], [0.767, 8.783, 23.442], [5.984, 7.775, 17.608], [4.292, 6.321, 14.768], [2.628, 6.185, 19.222], [2.519, 7.636, 23.018], [4.271, 8.78, 23.44], [0.77, 3.534, 23.444], [5.833, 2.572, 17.903], [7.77, 1.091, 23.39], [9.696, 7.876, 18.093], [4.269, 1.089, 23.386], [2.52, 3.858, 21.628], [9.52, 1.137, 21.434], [6.021, 7.634, 23.014], [9.519, 7.635, 23.014], [10.174, 7.93, 12.985], [10.472, 4.491, 13.487], [2.308, 0.802, 15.805], [7.398, 3.627, 14.499], [7.62, 7.504, 19.508], [5.924, 6.577, 19.493], [3.83, 6.792, 17.396], [6.161, 5.298, 18.172], [6.798, 9.753, 11.773], [4.781, 5.738, 12.784], [4.944, 0.946, 14.239], [7.914, 9.323, 16.014], [9.744, 8.077, 14.745], [7.546, 6.732, 15.827], [3.072, 0.317, 14.33], [5.577, 9.753, 14.122], [0.735, -0.319, 15.824], [1.567, 4.231, 12.446], [2.64, -0.151, 17.554], [9.116, 2.417, 17.272], [1.833, 5.012, 17.62], [5.211, 7.712, 12.331], [9.377, 0.784, 15.727]]}, "run_times": ["melt and quench of 2 cells with the learned potential PET-MAD, 64 runs (167 atoms): 2,158 to 6,281 s each on 4 vCPUs (AMD EPYC, Intel Xeon).", "r²SCAN relaxation, 128 runs (167 atoms): 103 to 1,185 s each on 16 vCPUs (AMD EPYC, Intel Xeon).", "HSE06 single point, 4 runs (167 atoms): 488 to 725 s each on 16 vCPUs (AMD EPYC, Intel Xeon)."]}